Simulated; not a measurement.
{"formula": "SbSBr", "space_group": "Pnma", "property": "effective masses", "method": {"name": "r²SCAN+rVV10 without spin–orbit coupling or phonons, as the bare bands' conductivity masses, averaged over each edge's carriers at 300 K", "program": "The DFT code and BoltzTraP2 26.3.1", "known_error": "In our tests against HSE06 with spin–orbit coupling, r²SCAN's mean masses were 8% off for the electrons of 12 semiconductors and 13% off for the holes of nine, which were mostly too light."}, "notes": ["A carrier's mass is the harmonic mean over directions.", "The distance to the next band is the least at one k-point, among the states within 0.1 eV of the edge.", "Spin–orbit coupling on its heavy atoms can change the masses markedly.", "Coordinates of k are in the reciprocal axes of the conventional cell.", "The remaining notes are on the crystal's structure and ground state.", "The gap in r²SCAN+rVV10 is typically 20 to 30% too narrow, by our tests."], "structure": {"cell": {"a": 8.332, "b": 3.948, "c": 9.774}, "sites": [["Sb", "4c", 0.1199, 0.25, 0.1331], ["S", "4c", 0.339, 0.25, 0.4531], ["Br", "4c", 0.013, 0.25, 0.6762]], "relaxed_in": "r²SCAN+rVV10", "starting_structure": "a calculated one from the Materials Project"}, "values": {"electron_mass_mₑ": 0.48, "electron_masses_by_direction_mₑ": {"along b": 0.26, "along c": 0.54, "along a": 1.8}, "electron_density_of_states_mass_mₑ": 1.5, "effective_density_of_conduction_states_at_300_K_per_cm3": 4.6e+19, "conduction_bottom_at": "near k = (0.25, 0, 0.33)", "distance_to_the_next_conduction_band_eV": 0.0, "hole_mass_mₑ": 1.1, "hole_masses_by_direction_mₑ": {"along c": 0.87, "along b": 0.94, "along a": 1.6}, "hole_density_of_states_mass_mₑ": 1.5, "effective_density_of_valence_states_at_300_K_per_cm3": 4.6e+19, "valence_top_at": "near k = (0, 0.22, 0)", "distance_to_the_next_valence_band_eV": 0.19}, "ground_state": {"method": "r²SCAN+rVV10", "program": "dft", "energy_above_hull_meV_per_atom": 0, "magnetic_order": "none"}, "notes_on_the_results": {"notes": ["The remaining notes are on the crystal's structure and ground state.", "The crystal's relaxation began in space group Pna2_1 with 12 atoms in the primitive cell, and ended within 0.03 Å of the higher symmetry of space group Pnma."]}, "run_times": {"this_property": ["r²SCAN+rVV10 single point with band energies, 6 runs (12 atoms, 36 k-points): from 7 s (bands at 40 k-points) to 18 s (bands at 320 k-points) on 16 vCPUs (AMD EPYC), summing to 88 s.", "r²SCAN+rVV10 single point with band energies (12 atoms, 36 k-points, bands at 2 k-points): 11 s on 4 vCPUs (AMD EPYC).", "BoltzTraP2, band interpolation and Boltzmann transport (12 atoms, 6 bands, 733 irreducible k-points): 26 s on 4 vCPUs (AMD EPYC).", "Together these used 26 vCPU-minutes."]}}